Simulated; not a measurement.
{"formula": "MnCr2O4", "space_group": "Fd-3m", "property": "surface energy and band edges", "of": {"face": "(1 1 1)", "termination": "half a plane of Cr, with Mn at 0.61 Å beneath it as cut"}, "method": {"name": "r²SCAN+U (U = 1.7 eV on Mn and 1 eV on Cr) on a slab, with HSE06 for the band edges that are marked so", "program": "dft"}, "notes": ["Those differ slightly, which adds to the error of any difference between the runs, and can by itself fail a check.", "The cut leaves half of one plane on each side, and a face that ends in a whole plane can have very different values.", "The cut breaks 9.7 Cr–O (2.00 Å) and 6.5 Mn–O (2.04 Å) bonds per nm², for the two new faces together.", "With a U, the d or f electrons at a face may have several states, and no other was sought.", "The slab is bare and stoichiometric. A learned potential (PET-OMat) chose its cut and starting positions, from which r²SCAN+U relaxed it, with its middle held.", "The remaining notes are on the crystal's structure and ground state.", "In our tests on oxides, the gap in r²SCAN with a U missed measured ones by 0.5 eV on average, and was about as often too wide as too narrow.", "r²SCAN+U can choose the wrong magnetic order, or give one to a crystal that really has none."], "caution": "Some of these results are doubtful; see the notes after them.", "values": {"surface_energy_J_per_m2": null, "ionisation_energy_eV": null, "electron_affinity_eV": null}, "structure": {"origin_choice": 2, "cell": {"a": 8.45}, "sites": [["Mn", "8a", 0.125, 0.125, 0.125], ["Cr", "16d", 0.5, 0.5, 0.5], ["O", "32e", 0.2641, 0.2641, 0.2641]], "relaxed_in": "r²SCAN+U (U = 1.7 eV on Mn and 1 eV on Cr)", "starting_structure": "a measured one from the Crystallography Open Database", "slab": {"atoms": 140, "thickness_A": 24.4, "surface_cell": {"a": 5.98, "b": 10.35, "gamma": 90.0}}}, "ground_state": {"method": "r²SCAN+U", "program": "dft", "energy_above_hull_meV_per_atom": 0, "magnetic_order": "ferrimagnetic"}, "notes_on_the_results": {"notes": ["The slab, or the cell that it's set against, may not have kept the crystal's state of spins and orbitals, since the slab has under a quarter of that cell's gap. So its figures are unreliable, and none is given as a value.", "The remaining notes are on the crystal's structure and ground state.", "The lowest calculated mixture of competing phases rests on the fitted energy of Cr, with which that metal's compounds are usually off by 0.1 eV for each of its atoms, and seldom by over 0.3. Alloys and other metal-rich compounds of Cr are left out in r²SCAN+U, and one of them might lower the mixture."], "on_the_method": {"known_error": "None applies, since it gives no value."}}, "run_times": {"this_property": ["The learned potential PET-OMat, first guess at the structure, which DFT may not use (14 atoms): 8 s on 4 vCPUs (Intel Xeon).", "The learned potential PET-OMat, screening and relaxations of candidate slabs, 4 runs (at most 96 atoms): from 48 s (1 face) to 5.7 min (7 faces) on 16 vCPUs, summing to 11 min.", "r²SCAN+U relaxation in a fixed cell (84 atoms, 4 k-points, spin-polarised, cell with vacuum, 5 steps): 7 s on one H100 GPU.", "r²SCAN+U relaxation in a fixed cell, 3 runs (spin-polarised, cell with vacuum): from 2.5 min (84 atoms, 6 k-points, 8 steps) to 4.8 min (140 atoms, 12 k-points, 3 steps) on 16 vCPUs (AMD EPYC), summing to 10 min.", "r²SCAN+U single point, 14 runs (spin-polarised): from 36 s (28 atoms, 105 k-points) to 8.6 min (84 atoms, 70 k-points, cell with vacuum) on 16 vCPUs (AMD EPYC), summing to 37 min.", "r²SCAN+U single point, 4 runs (spin-polarised): from 14 s (14 atoms, 80 k-points) to 21 s (14 atoms, 108 k-points) on 4 vCPUs, summing to 70 s.", "r²SCAN+U single point, 2 runs (98 atoms, 60 k-points, spin-polarised, cell with vacuum): 11 min each on 32 vCPUs (AMD EPYC).", "r²SCAN+U single point with band energies, 2 runs (140 atoms, spin-polarised, cell with vacuum): 5.8 min (15 k-points, bands at 18 k-points) and 12 min (9 k-points, bands at 16 k-points) on 16 vCPUs (AMD EPYC).", "r²SCAN+U single point with band energies (14 atoms, 4×4×4 k-mesh, bands at 1 k-point, spin-polarised): 9 s on 4 vCPUs (AMD EPYC).", "HSE06 single point (14 atoms, 4×4×4 k-mesh, spin-polarised): 18 s on 16 vCPUs (AMD EPYC).", "HSE06 single point, 2 runs (84 atoms, spin-polarised, cell with vacuum): 82 min (4 k-points) and 1.9 h (6 k-points) on 32 vCPUs (AMD EPYC).", "r²SCAN+U single point, 2 runs (70 atoms, spin-polarised, cell with vacuum): 3.7 min (16 k-points) and 24 min (100 k-points) on 16 vCPUs (AMD EPYC).", "Together these used 145 vCPU-hours and 7 s of an H100.", "These runs were for 6 cuts of its faces together."]}}